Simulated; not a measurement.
{"formula": "Li2CaNiF6", "space_group": "R3", "property": "refractive index and optical absorption", "method": {"name": "r²SCAN+U by independent particles, moved to HSE06's gap, without excitons, local fields, phonons or spin–orbit coupling", "program": "dft", "known_error": "We have no test on magnets, and in our tests on 54 other crystals with direct gaps over 1.2 eV, it missed the refractive index measured below the gap by 3% on average."}, "notes": ["In a magnet one shift for all transitions is crude, and those within an ion's own shell, which colour many such crystals, are missing.", "The onsets share the error of HSE06's gap. In our tests on 44 magnetic insulators of 3d metals, HSE06 missed the measured gap, mostly an edge of absorption, by 0.7 eV on average, and was usually too wide.", "Coordinates of k are in the reciprocal axes of the conventional cell.", "The remaining notes are on the crystal's structure and ground state.", "In our tests on five chlorides and bromides, the gap in r²SCAN with a U was up to 1.5 eV too narrow. We have tested no fluoride, whose gap may be several eV too narrow.", "r²SCAN+U can choose the wrong magnetic order, or give one to a crystal that really has none."], "caution": "The crystal's structure or ground state is in some doubt; see the notes after the results.", "structure": {"cell": {"a": 5.212, "c": 14.189}, "sites": [["Li", "3a", 0, 0, 0], ["Li", "3a", 0, 0, 0.4896], ["Ca", "3a", 0, 0, 0.2106], ["Ni", "3a", 0, 0, 0.6987], ["F", "9b", 0.0088, 0.3446, 0.7675], ["F", "9b", 0.0194, 0.6235, 0.2738]], "relaxed_in": "r²SCAN+U (U = 2.4 eV on Ni)", "starting_structure": "a calculated one from the Alexandria database"}, "values": {"refractive_index_at_long_wavelengths": 1.46, "electronic_permittivity": 2.12, "refractive_index_at_589_nm": 1.47, "refractive_index_at_589_nm_by_polarisation": {"across c": 1.47, "along c": 1.46}, "birefringence_at_long_wavelengths": 0.006, "birefringence_at_589_nm": 0.006, "abbe_number": 90, "onset_of_direct_absorption_at_1_per_μm_eV": 6.66, "onset_above_band_gap_eV": 0.06, "onset_of_direct_absorption_at_10_per_μm_eV": 8.19, "direct_absorption_at_589_nm_per_μm": 0, "efficiency_of_an_ideal_solar_cell_0.5_μm_thick_by_direct_absorption_percent": 0.0}, "ground_state": {"method": "r²SCAN+U", "program": "dft", "energy_above_hull_meV_per_atom": 56, "magnetic_order": "ferromagnetic", "kind_of_order_is_decided_in_this_method": false}, "notes_on_the_results": {"notes": ["Every transition is moved up by 1.10 eV, which makes the least direct gap 6.60 eV, as in HSE06. That is also its band gap.", "The transition across r²SCAN+U's least direct gap, at the zone-boundary point k = (0, 0.5, 1), is forbidden or nearly so: its Kane energy 2|p|²/m is under 0.01 eV. No transition at that point up to 3.0 eV higher has a mean Kane energy of 1 eV.", "The polarisations' onsets lie close together: their spread, from where one reaches 1 per μm to where all do, is 0.02 eV.", "Up to 14 eV, the mean ε₂, smoothed by 0.1 eV, has peaks of 0.76 at 9.3 eV, 1.2 at 10.4 eV, 2.1 at 12.0 eV and 2.2 at 13.6 eV.", "The remaining notes are on the crystal's structure and ground state.", "The magnetic order is undecided, since the lowest states are too close to rank with confidence."]}, "run_times": {"this_property": ["HSE06 single point with band energies (10 atoms, 4×4×4 k-mesh, bands at 1 k-point, spin-polarised): 13 s on 16 vCPUs (AMD EPYC).", "r²SCAN+U single point with independent-particle optics (10 atoms, 8×8×8 k-mesh, 78 bands, k·p interpolation between the k-points, spin-polarised): 18 s on 16 vCPUs (AMD EPYC).", "r²SCAN+U single point with independent-particle optics (10 atoms, 8×8×8 k-mesh, 1 k-point for the optics, 30 empty bands, spin-polarised): 18 s on 16 vCPUs (AMD EPYC).", "Together these used 13 vCPU-minutes."]}}